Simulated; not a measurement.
{"formula": "Mg5Ta3N8", "space_group": "R-3m", "property": "relaxed structure and formation energy", "method": {"name": "r²SCAN", "program": "dft", "known_error": "On compounds other than oxides and halides in our tests, it missed measured formation enthalpies by 0.06 eV per atom and volumes by 1.6% on average. Its competing phases and elements may have used any of our builds. Put on one zero, their energies agreed within 0.13 meV per atom in nine of ten, but about one magnetic run in fifty ended in another state."}, "notes": ["A learned potential took the relaxation's first steps, and DFT finished it. No distortion of lower symmetry was looked for, except any that an order of spins or orbitals brings, so the crystal may be unstable against one.", "The values with spin–orbit coupling rest on a further run, with no atom moved. All the others leave it out.", "The hull is built from a list of measured and predicted phases of these elements, in the same method. Most of those were relaxed by a learned potential and then loosely by DFT, which in a few left the potential's cell as it was.", "In our tests the cohesive energies of 22 transition metals missed by 0.4 eV per atom on average, and a compound carries its elements' errors in proportion.", "The states at the Fermi level are averaged over about 0.1 eV.", "A label such as Mg1 counts that element's sites, in the structure's order.", "The formation energy is relative to hcp Mg, bcc Ta and N₂ molecules.", "Our list of phases has no other structure of this formula, so none was compared."], "structure": {"cell": {"a": 6.152, "c": 15.166}, "sites": [["Mg", "3a", 0, 0, 0], ["Mg", "3b", 0, 0, 0.5], ["Mg", "9d", 0.5, 0, 0.5], ["Ta", "9e", 0.5, 0, 0], ["N", "6c", 0, 0, 0.2537], ["N", "18h", 0.1614, 0.8386, 0.5884]], "relaxed_in": "r²SCAN", "before_relaxation": {"source": "a calculated one from the Alexandria database", "space_group": "R-3m", "cell": {"a": 6.193, "c": 15.287}, "sites": [["Mg", "3a", 0, 0, 0], ["Mg", "3b", 0, 0, 0.5], ["Mg", "9d", 0.5, 0, 0.5], ["Ta", "9e", 0.5, 0, 0], ["N", "6c", 0, 0, 0.2536], ["N", "18h", 0.1614, 0.8386, 0.5884]]}}, "values": {"formation_energy_eV_per_atom": -1.297, "energy_above_hull_meV_per_atom": 36, "cohesive_energy_eV_per_atom": 5.72, "band_gap_eV": 0.0, "states_at_fermi_level_per_eV_per_atom": 0.16, "unenhanced_sommerfeld_coefficient_mJ_per_K2_per_mol_of_atoms": 0.37, "density_g_per_cm3": 7.78, "volume_Å3_per_atom": 10.36, "magnetic_order": "none", "formation_energy_with_spin_orbit_eV_per_atom": -1.294, "band_gap_with_spin_orbit_eV": 0.0, "states_at_fermi_level_with_spin_orbit_per_eV_per_atom": 0.16, "dimensions_of_bonding": 3, "is_polar": false, "nearest_neighbours_Å": {"Ta–N": 2.11, "Mg–N": 2.18}, "neighbours": {"Mg1": "6 N at 2.18 Å [MgN₆ octahedron, angles 87 to 93°]", "Mg2": "6 N at 2.18 Å [MgN₆ octahedron, angles 86 to 94°]", "Mg3": "6 N (2 at 2.21 and 4 at 2.25 Å) [MgN₆ octahedron]", "Ta": "6 N (4 at 2.11 and 2 at 2.15 Å), 8 Mg (2 at 3.08 and 6 at 3.09 Å) and 4 Ta at 3.08 Å [TaN₆ octahedron]", "N1": "3 Ta at 2.15 Å and 3 Mg at 2.21 Å", "N2": "2 Ta at 2.11 Å and 4 Mg (2 at 2.18 and 2 at 2.25 Å)"}, "shortest_distances_of_other_pairs_Å": {"Mg–Mg": 3.08}, "lowest_mixture_of_other_formulas": [{"formula": "Mg2TaN3", "space_group": "C2/m", "share_of_atoms": 0.875, "formation_energy_eV_per_atom": -1.323, "structure_is_by_analogy": true}, {"formula": "MgTa2N3", "space_group": "P6_3/mcm", "share_of_atoms": 0.125, "formation_energy_eV_per_atom": -1.404, "structure_is_from": "the Materials Project"}], "energy_above_that_mixture_meV_per_atom": 36}, "notes_on_the_results": {"notes": ["Through their 6 N, Mg1 and Mg2 each share edges with 6 Mg and 6 Ta, and corners with 6 Mg (Mg–N–Mg 175°). Through its 6 N, Mg3 shares edges with 8 Mg and 4 Ta, and corners with 6 Ta. Through its 6 N, Ta shares edges with 8 Mg and 4 Ta, and corners with 6 Mg.", "No lower state came from starting with parallel spins."]}, "run_times": {"relaxation_and_ground_state": ["The learned potential PET-MAD, first guess at the structure, which DFT may not use (16 atoms): 11 s on 4 vCPUs (Intel Xeon).", "r²SCAN single point, 5 runs (16 atoms): from 6 s (6×6×6 k-mesh, light settings) to 13 s (6×6×6 k-mesh, spin-polarised, light settings) on 4 vCPUs, summing to 50 s.", "r²SCAN relaxation (16 atoms, 6×6×6 k-mesh, 5 steps): 11 s on 4 vCPUs (Intel Xeon).", "r²SCAN single point with band energies (16 atoms, 320 k-points, bands at 162 k-points): 19 s on 4 vCPUs (AMD EPYC 9R45).", "r²SCAN single point with density of states (16 atoms, 5×5×5 k-mesh, 10×10×10 k-mesh for the density of states): 4 s on 16 vCPUs (Intel Xeon 6975P-C).", "r²SCAN+SOC single point with density of states (16 atoms, 5×5×5 k-mesh, 10×10×10 k-mesh for the density of states): 26 s on 16 vCPUs (Intel Xeon).", "Together these used 14 vCPU-minutes."]}}